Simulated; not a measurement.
{"formula": "MgCd4O5", "space_group": "I-4", "property": "spin–orbit splittings at the band edges", "method": {"name": "r²SCAN with spin–orbit coupling", "program": "dft", "known_error": "In our tests on 11 semiconductors with no atom heavier than tellurium, r²SCAN's split-off energies were typically 5% under the measured ones (in Carrier and Wei, arXiv:cond-mat/0403409), while its gaps are usually too narrow, and its spin splittings have had only one test against measurement (Sakano et al., arXiv:1205.3005)."}, "notes": ["The bands, and so the gap, were made self-consistent with spin–orbit coupling, with no atom moved.", "The remaining notes are on the crystal's structure and ground state.", "Another structure of this formula, one from Alexandria in space group I4/m, lies 56 meV per atom below the crystal.", "The gap of an oxide of Zn, Cd, In or tetravalent Sn in r²SCAN is often half the real one."], "values": {"r²SCAN_gap_without_the_coupling_eV": 0.68, "r²SCAN_gap_with_the_coupling_eV": 0.66, "valence_top_at": "Γ", "conduction_bottom_at": "Γ", "valence_spin_splitting_meV": 0, "valence_spin_splitting_coefficient_α_eV_Å": "under 0.05", "conduction_spin_splitting_meV": 0, "conduction_spin_splitting_coefficient_α_eV_Å": "under 0.05"}, "structure": {"cell": {"a": 7.829, "c": 4.982}, "sites": [["Mg", "2a", 0, 0, 0], ["Cd", "8g", 0.1029, 0.2948, 0.5019], ["O", "2c", 0, 0.5, 0.25], ["O", "8g", 0.0898, 0.8146, 0.7725]], "relaxed_in": "r²SCAN", "starting_structure": "a calculated one, made by putting other elements into a structure from the Materials Project or the Crystallography Open Database and relaxing it with the learned potential PET-OMat"}, "ground_state": {"method": "r²SCAN", "program": "dft", "energy_above_hull_meV_per_atom": 102, "magnetic_order": "none"}, "notes_on_the_results": {"notes": ["Without the coupling, the valence edge at Γ has three levels within 44 meV. With it, the second pair of levels there lies 29 meV lower than the first, and the third 65 meV lower. The closest fit to one threefold level has a split-off energy of 36 meV, with the reverse of the coupling's sign in p orbitals. That doesn't count as a value, since unrelated levels can fit so small an energy by chance.", "Without the coupling, the conduction edge isn't a threefold level that lies clear of the other bands, so it gets no split-off energy.", "Spins at the valence edge: the band's two branches lie within 1 meV of each other. Near Γ they have no splitting that is linear in k, or one with a coefficient under 0.05 eV Å.", "Spins at the conduction edge: the band's two branches lie within 1 meV of each other. Near Γ they have no splitting that is linear in k, or one with a coefficient under 0.05 eV Å."]}, "run_times": {"this_property": ["r²SCAN+SOC single point with band energies (10 atoms, 96 k-points, with a search for the band edges): 36 s on 16 vCPUs (AMD EPYC)."]}}